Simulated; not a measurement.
{"formula": "Y2SnS4", "space_group": "Fd-3m", "property": "Mössbauer parameters", "of": {"nucleus": "119Sn"}, "method": {"name": "r²SCAN+rVV10", "program": "dft", "known_error": "In our tests its isomer shifts missed 27 measured ones by 0.12 mm/s on average, and its splittings were typically a quarter off, and too large for tin(II)."}, "notes": ["The parameters are for atoms at rest. Velocities are for the γ ray of 23.87 keV.", "The isomer shift is against CaSnO₃ or SnO₂, from the density at the nucleus by a straight line that is fitted to the measured shifts of 27 sites. How well it ranks similar crystals hasn't been tested.", "The values leave out spin–orbit coupling.", "The remaining notes are on the crystal's structure and ground state.", "The gap in r²SCAN+rVV10 is typically 20 to 30% too narrow, by our tests."], "structure": {"origin_choice": 2, "cell": {"a": 11.499}, "sites": [["Y", "16c", 0, 0, 0], ["Sn", "8b", 0.375, 0.375, 0.375], ["S", "32e", 0.2379, 0.2379, 0.2379]], "relaxed_in": "r²SCAN+rVV10", "starting_structure": "a calculated one from the Alexandria database"}, "values": {"sites": {"Sn": {"isomer_shift_mm_per_s": 3.92, "quadrupole_splitting_mm_per_s": 0}}}, "ground_state": {"method": "r²SCAN+rVV10", "program": "dft", "energy_above_hull_meV_per_atom": 93, "magnetic_order": "none"}, "notes_on_the_results": {"notes": ["By Löwdin's projections, Sn's valence shell holds 1.90 s and 1.52 p electrons. These counts move charge from anions to cations, so they compare only between sites with like neighbours, and to about 0.03 electron. In a few test crystals an s electron was worth about +3.6 mm/s of shift, and a p electron −0.4."]}, "run_times": {"this_property": ["r²SCAN+rVV10 single point with electric field gradients (14 atoms, 5×5×5 k-mesh): 16 s on 4 vCPUs (AMD EPYC).", "r²SCAN+rVV10 single point (14 atoms, 5×5×5 k-mesh): 18 s on 4 vCPUs (AMD EPYC).", "Together these used 2.3 vCPU-minutes."]}}